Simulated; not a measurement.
{"formula": "HfRh", "space_group": "Pm-3m", "property": "sound speeds, the Debye temperature, and rough estimates of the thermal conductivity", "method": {"name": "Christoffel's equation for sound, starting from the crystal as relaxed in vdW-DF-cx", "program": "VASP 6.6.1", "run_in": "vdW-DF-cx", "by_quantity": ["Debye temperature, longitudinal speed of sound, transverse speed of sound: vdW-DF-cx, from the elastic constants"], "in_general": "The elastic constants, from strained cells in the ground state's own method, give the speeds and the Debye temperature. Cahill's model gives the conductivity of a glass, and Slack's formula a rough one for the crystal, with no scattering calculated and the anharmonicity guessed from Poisson's ratio. In our test on 51 measured crystals, with r²SCAN's elastic constants, Slack's was typically off by a factor of 2.6, either way. The ground state's own program gives the stresses. Our own scripts fit the elastic constants to them, and apply the published formulas."}, "values": {"longitudinal_sound_speed_of_a_polycrystal_in_km/s": 4.05, "shear_sound_speed_of_a_polycrystal_in_km/s": 1.3, "Debye_mean_of_the_sound_speeds_in_km/s": 1.34, "highest_sound_speed_in_any_direction_in_km/s": 4.46, "lowest_sound_speed_in_any_direction_in_km/s": 0.54, "acoustic_impedance_of_a_polycrystal_in_MRayl": 56.1, "Debye_temperature_from_the_elastic_constants_in_K": 155, "least_lattice_thermal_conductivity_at_300_K_by_Cahill's_model_in_W/(m_K)": 0.53, "lattice_thermal_conductivity_at_300_K_by_Slack's_formula_in_W/(m_K)": null}, "structure": {"cell": {"a": 3.232}, "sites": [["Hf", "1a", 0, 0, 0], ["Rh", "1b", 0.5, 0.5, 0.5]], "relaxed_in": "vdW-DF-cx", "starting_structure": "a measured one from the Crystallography Open Database"}, "notes_on_the_results": {"notes": ["Sound, from the elastic constants by VASP's vdW-DF-cx: in a polycrystal 4.05 km/s lengthwise and 1.30 in shear, from a bulk modulus of 196 GPa, a shear modulus of 23.2 GPa and a density of 13.84 g/cm³. Its acoustic impedance is 56.1 MRayl.", "The three waves' speeds in km/s are 3.82, 2.07 and 2.07 along a. Over all directions they range from 0.54 to 4.46.", "Debye temperature: 155 K, from a mean speed of 1.34 km/s, which is over the single crystal's directions and weights the slowest waves most.", "Cahill's model gives 0.53 W/(m K) at 300 K for the conductivity that its lattice would have as a glass, which is roughly the least that it could have.", "In vdW-DF-cx it is a metal, whose electrons carry and scatter heat, so Slack's estimate is left out."]}, "run_times": {"this_calculation": ["The learned potential PET-OMat, finite-difference Hessian to precondition DFT's relaxation, 2 runs (2 atoms): 1 s each on 4 vCPUs (AMD EPYC).", "VASP, vdW-DF-cx relaxation in a fixed cell for the elastic constants, 2 runs (2 atoms, 25×25×25 k-mesh, 1 step): 2.5 to 3.7 min each on 16 vCPUs (AMD EPYC).", "Together these used 99 vCPU-minutes."]}}